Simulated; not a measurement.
{"formula": "RbHoSe2", "space_group": "R-3m", "property": "electric field gradients and quadrupole couplings", "method": {"name": "r²SCAN+rVV10", "program": "our DFT code", "known_error": "In our tests on 74 crystals, 83 quadrupole couplings of various elements lay typically 10% from the measured ones, and within 25% four times in five, though small ones can be far off."}, "notes": ["The gradients are for atoms at rest. Vzz is the tensor's principal value of largest size. A coupling is the size of eQVzz/h, for the isotope's tabulated quadrupole moment Q (Stone, IAEA, INDC(NDS)-0833, 2021).", "Any hyperfine field from the 4f moments of Ho is left out.", "The remaining notes are on the crystal's structure and ground state.", "Ho is calculated as trivalent, with its 4f electrons held in the core, so their moment and levels are left out. Its PAW file is pslibrary's, regenerated with an added f projector that was set by agreement with VASP.", "The gap in r²SCAN+rVV10 is usually too narrow, but the 4f levels that are left out, above all Pr's and Tb's, can really lie inside a wide gap, and make the real one narrower still."], "values": {"sites": {"Rb": {"Vzz_1e21_V_per_m2": -5.78, "asymmetry": 0.0, "Vzz_axis": "along c", "isotope": "87Rb", "quadrupole_coupling_size_MHz": 18.7, "highest_NQR_line_MHz": 9.33}, "Ho": {"Vzz_1e21_V_per_m2": null}, "Se": {"Vzz_1e21_V_per_m2": -0.26, "asymmetry": 0.0}}}, "structure": {"cell": {"a": 4.168, "c": 23.672}, "sites": [["Rb", "3a", 0, 0, 0], ["Ho", "3b", 0, 0, 0.5], ["Se", "6c", 0, 0, 0.2321]], "relaxed_in": "r²SCAN+rVV10", "starting_structure": "a measured one from the Crystallography Open Database"}, "ground_state": {"method": "r²SCAN+rVV10", "program": "our DFT code", "energy_above_hull_meV_per_atom": 0, "magnetic_order_without_4f_moments": "none"}, "notes_on_the_results": {"notes": ["In 10²¹ V/m², Vzz comes out as +2.59 (asymmetry 0.00) at Ho. That isn't given as a value, since the 4f electrons are frozen as a round shell, which leaves out their own gradient."]}, "run_times": {"this_property": ["Our DFT code, r²SCAN+rVV10 single point with electric field gradients (4 atoms, 392 k-points): 9 s on 4 vCPUs (AMD EPYC)."]}}